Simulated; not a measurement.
{"formula": "Bi2NpO6", "space_group": "Pnnm", "property": "Bader charges", "method": {"name": "r²SCAN+U (U = 1 eV on Np), with Bader's analysis of the density", "program": "our DFT code", "known_error": "In our tests on over 100 crystals, our DFT code's and VASP's mean charges of an element differed by 0.01 e in the median, and by about 0.3 e at most, in perchlorates, where our DFT code's match a calculation with all the electrons."}, "notes": ["Sites are numbered by element in the order of the structure's list, and are given only where an element's atoms differ by 0.05 e or more.", "A Bader charge is not an oxidation state: in a salt it's usually smaller, and in an alloy it also counts how the atoms share the space.", "Our own script averages the atoms' charges, and gives any maximum of the density on a bond between two like atoms of a non-metal or metalloid to those atoms.", "The values leave out spin–orbit coupling.", "The remaining notes are on the crystal's structure and ground state.", "The ground state's moments on neptunium are the spins alone, without the orbital moments that spin–orbit coupling brings. The real moments on neptunium, and their order, may be quite different, or they may vanish.", "With spin–orbit coupling a gap in r²SCAN+U is usually too narrow, so it needn't be nearer the real one than the gap without.", "r²SCAN+U can choose the wrong magnetic order, or give one to a crystal that really has none."], "caution": "The crystal's structure or ground state is in some doubt; see the notes after the results.", "structure": {"cell": {"a": 4.95, "b": 6.065, "c": 10.183}, "sites": [["Bi", "4e", 0, 0, 0.203], ["Np", "2c", 0, 0.5, 0], ["O", "4g", 0.2126, 0.2505, 0], ["O", "8h", 0.231, 0.659, 0.1611]], "relaxed_in": "r²SCAN+U (U = 1 eV on Np)", "starting_structure": "a calculated one from the Open Quantum Materials Database"}, "values": {"mean_charges_e": {"Bi": 1.97, "Np": 2.83, "O": -1.13}, "charges_of_unlike_sites_e": {"O1": -0.99, "O2": -1.2}, "mean_basin_volumes_Å3": {"Bi": 20.3, "Np": 14.6, "O": 16.1}}, "ground_state": {"method": "r²SCAN+U", "program": "our DFT code", "energy_above_hull_meV_per_atom": 65, "magnetic_order": "ferromagnetic", "kind_of_order_is_decided_in_this_method": false}, "notes_on_the_results": {"notes": ["The remaining notes are on the crystal's structure and ground state.", "The crystal lies 65 meV per atom above another structure of this formula, one built by analogy with a form of Bi₂MoO₆, in space group Pca2_1.", "The magnetic order is undecided, since the lowest states are too close to rank with confidence.", "The gap depends on the order: in r²SCAN+U and on the same k-points, another state, with opposed spins and no net moment, has a gap that is 0.10 eV wider."]}, "run_times": {"this_property": ["Our DFT code, r²SCAN+U single point with Bader charges (18 atoms, 120 k-points, spin-polarised): 43 s on 16 vCPUs (Intel Xeon)."]}}